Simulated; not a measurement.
{"title": "A matched pair for the selective deposition of Ru: Ru(tmm)(CO)₃, with aniline as the inhibitor, on Co(0001) and on SiO₂", "precursor": "Ru(tmm)(CO)₃ [tricarbonyl(trimethylenemethane)ruthenium]", "inhibitor": "aniline", "co-reactant": "H₂ [hydrogen]", "series": ["Selective deposition: Ru(tmm)(CO)₃ [tricarbonyl(trimethylenemethane)ruthenium], after aniline, on two surfaces. The first is each member in turn, and the second is amorphous SiO₂ with 4.1 OH per nm²", "Selective deposition: each precursor, after aniline, on two surfaces. The first is bare Co(0001), and the second is amorphous SiO₂ with 4.1 OH per nm²", "Selective deposition: Ru(tmm)(CO)₃ [tricarbonyl(trimethylenemethane)ruthenium], after each inhibitor, on two surfaces. The first is bare Co(0001), and the second is amorphous SiO₂ with 4.1 OH per nm²"], "method": "Plane-wave PAW DFT, on periodic slabs. Learned potentials quenched any glass and proposed the poses and paths, and r²SCAN+rVV10 refined the lowest, so it gives the structures, bond lengths and charges. The other functionals' energies are single points on those structures, with hybrids only where the slab has a gap. A lower pose or path may exist, and only a few sorts of first reaction were searched. On a layer those were up to three sorts at what is left of the surface, and one attack on the inhibitor.", "known_errors": "Such calculations failed our test of whether they predict a measured selectivity. A kinetic rule, which we fixed beforehand, turned their energies into a call of growth on one surface, on the other, or with no selectivity. It was right for 22 of 50 published cases (44%), where always saying “no selectivity” is right for 25. Of the 25 selective cases it got 6 and had 3 backwards, and it called 9 of the other 25 selective. Where all the functionals agreed it was right for 19 of 38. On 24 further cases it got 11, as does that same guess. This tests the slabs, the energies and that rule together, and says nothing of any one energy's accuracy. The simpler comparisons of rates that are given here weren't tested themselves, and neither they nor the methods' agreement should be read as a forecast of whether or where a film grows. Each surface is one small, ideal patch, which is taken to stay as it is. A rate is that of the most reactive site that was found, however scarce, so a face with few such sites can seem as reactive as one with many. Steps, grain boundaries, dirt, later reactions, the precursor's decomposition in the gas and the growth of nuclei are left out, so a ratio of first steps' rates isn't a film's selectivity. This method's transition states missed our check against measurements: r²SCAN+rVV10 put 18 of 19, mostly of small molecules on silicon and metals, lower against the gas than experiments do, and was off by 0.38 eV on average (76% of their mean size, or 3.7 decades in a rate at 250 °C), and rev-vdW-DF2 by 0.30 eV (59%). A second check judged r²SCAN+rVV10's mean errors by pass marks that we fixed beforehand. Its measurements are mostly of small molecules, and its desorptions mostly of weakly bound ones, near 200 K. The 55 free-energy barriers to desorption from metals were 22% off, mostly too high, which passes, but is no better than guessing one value for all (rev-vdW-DF2 was 30% off, mostly too low, and misses). Without Au and Ag r²SCAN+rVV10's error is 32%, which would miss. The 31 on bare oxides and graphite were 18% off, which passes (rev-vdW-DF2 was 29% off, and misses). The 20 prefactors of desorption were 1.5 decades off, mostly too high, which only just passes, but is no better than guessing one value for all. The 16 free-energy barriers to a first reaction on metals were 26% off, mostly too low, which misses (rev-vdW-DF2 was 26% off, mostly too low, and misses). The 14 free-energy barriers to a layer's decomposition on metals were 51% off, mostly too high, which misses, and is no better than guessing one value for all (rev-vdW-DF2 was 50% off, and misses). The worst was four times too high, in a perfect layer that left its fragments no free site, and 3 more layers gave no value. The 10 chances that a precursor reacts at a collision were 4.2 decades off, too high in 8, which misses, and is no better than guessing one value for all (rev-vdW-DF2 was 4.0 decades off, too high in 8, and misses). About half of those references are our estimates from the dose that saturates a face, whereas the calculation is for its best site. The 12 chances that H₂ or CH₄ reacts at a collision with a metal were 1.6 decades off, too high in 12, which passes (rev-vdW-DF2 was 1.0 decades off, too high in 10, and passes). The 43 full layers' densities were 27% off, which misses. On metals the outcome was right for 42 of 43 molecules that react on heating, and 18 of 27 that leave whole, which misses. Another 5 of its slowest cases hadn't ended. No rate was checked for a precursor of Mo, Ru or Hf, on a native oxide, or for any precursor on a layer. The SiO₂ slab isn't in its lowest form. The values here count from the slab as it was prepared, unless they say otherwise.", "definitions": "Energies are electronic ones, in eV, with no zero-point term. A binding energy, a top and a reaction energy count from the surface and the molecule apart, and are negative where they lie lower. A reaction's top is its highest saddle, or what stands in for one, and its products may lie higher still. Its barrier is that top above the whole molecule's bound state, as it's given. No barrier was searched between that state and the gas or a path's start, so the desorption barrier is taken as the binding's size. A reaction's values are those of the site where its path was followed, and its product may lie lower at another. A table of the fastest reaction's rates takes each method's own fastest at each temperature. But on a layer each reaction's way in from the gas was followed too, and gives the top where it's the harder step. A layer's loss counts from the intact layer, with any co-reactant apart. It's that of one of the better-held molecules, so a weaker one may go sooner, and the last ones later. A method that has no value for it is given r²SCAN+rVV10's in the fates. Those and the uptakes are a freshly dosed layer's, before any co-reactant. A star marks what is bound to the surface, and ·H a molecule or ligand that has taken up a hydrogen.", "rates": {"about": "Rates are by transition-state theory, from each named method's energies on r²SCAN+rVV10's structures, with a value for each temperature. The spread is the range of the methods' logarithms. rev-vdW-DF2 and optB88-vdW are close kin, so their agreement shows little. Gases are ideal, with their translation, rigid rotation, symmetry number and spin. Calculated vibrations are r²SCAN+rVV10's harmonic ones, of the whole molecule and of the surface's light atoms that it engages. A small imaginary one counts as real, and any under 50 cm⁻¹ is raised to that. Estimated vibrations come from a rule of ours, which turns a gas's rigid motions into soft vibrations and is fitted to calculated ones, so their prefactors are only typical ones. On 919 calculated states, most of them outside that fit, it misses the free energy's thermal part by 12% on average (about 13-fold in a rate at 280 °C), and by far more with bulky ligands, so it's shifted to match a like calculated state where there is one. For a bulky precursor that is bonded or reacting on an insulator's layer, that shift instead comes from fits of ours to how tightly its structure is held, made on about 4,000 calculated states. With each face left out in turn, they miss those states' thermal part by 5% on average (about threefold in a rate at 250 °C). They're less sure in the most crowded states, and at a top that is no saddle. On a conductor's layer the same fits are used, and are less sure, since they were made on insulators. They're corrected there by half of their mean miss on the clean face, for that precursor or else for others. Every site is taken to cover 0.2 nm², to match the calculated one, to ignore its neighbours and to trap each molecule that strikes it while it's empty. Desorption follows from that by detailed balance. “At once” marks a constant over kT/h, about 10¹³ s⁻¹, where this theory fails and no spread is given. A reaction's rate is how fast an unreacted site is converted for good, if that were its only reaction. A product can fall back until its by-product leaves, or until a further step uses it up, which is assumed to take a second. Only the time that a site spends unreacted is counted, so a rate can exceed that step's. A layer's group that leaves as a molecule counts as lost only once it's in the gas. An H atom that splits off an arriving molecule on a metal is assumed not to return. The rate includes the wait for a molecule, so it can't exceed the collisions, and methods that all reach that limit may still differ on the barrier. Tunnelling, other conformers and a weakly bound molecule's free gliding are left out, so the spread isn't the whole error. These are single steps on an ideal face, and not rates of growth.", "celsius": [150, 250, 350], "pressures_Pa": {"precursor": 10, "inhibitor": 100, "co-reactant": 100}}, "surfaces": {"Co(0001)": {"is": "bare Co(0001)", "work_function_eV": {"r²SCAN+rVV10": 5.11}}, "SiO₂": {"is": "amorphous SiO₂ with 4.1 OH per nm²", "note": "This is one patch of 1.5 nm² of one glass, whose sites differ from each other and from other patches'. It has strained small rings, and hollows about 5 Å deep.", "its_form_here": "These are the values of another form of the surface, 0.02 eV below the prepared one in r²SCAN+rVV10, to which it relaxed once a molecule was taken off.", "slab's_band_edges_from_the_vacuum_eV": {"r²SCAN+rVV10": {"highest_filled": -7.92, "lowest_empty": -1.73}, "HSE06-D3(BJ)": {"highest_filled": -8.86, "lowest_empty": -1.55}}}}, "precursor_on_the_clean_surfaces": {"Co(0001)": {"cell": "0.84 nm², 64 atoms before the gas, 3×3 k-points and 540 eV", "doubts": ["Some of these results are doubtful; see the notes after them."], "whole_molecule": {"held_by": "7 bonds between its C and the face's Co and 4 bonds between its Ru and the face's Co", "shortest_distances_Å": {"its C to the face's Co": 1.92, "its Ru to the face's Co": 2.51}, "its_most_stretched_bond": "Ru–C, by 59%", "bader_charge_of_the_bound_molecule_e": -1.23, "binding_energy_eV": {"r²SCAN+rVV10": -3.01, "rev-vdW-DF2": -2.68, "optB88-vdW": -2.54, "spread": "0.47 eV (16%)"}, "vibrations": "calculated", "desorption": {"log10_prefactor_per_second_at_250_C": 18.6, "log10_rate_constant_per_second": {"r²SCAN+rVV10": [-17.8, -10.9, -6.1], "rev-vdW-DF2": [-13.8, -7.6, -3.4], "optB88-vdW": [-12.2, -6.3, -2.3], "spread": [5.6, 4.6, 3.8]}}}, "fastest_reaction_by_r²SCAN+rVV10_at_250_C": {"equation": "Ru(tmm)(CO)₃ → C₇H₅O₃Ru* + H*, by C–H scission", "doubts": ["Some of these results are doubtful; see the notes after them."], "sort": "scission of one of its C–H bonds", "lengths_at_its_top_Å": {"C–H, parting": 1.73}, "bader_charge_of_the_gas's_atoms_at_its_end_e": -1.85, "reaction_energy_eV": {"r²SCAN+rVV10": -2.9, "rev-vdW-DF2": -2.62, "optB88-vdW": -2.41, "spread": "0.49 eV (17%)"}, "vibrations": "calculated and estimated", "log10_prefactor_per_second_at_250_C": 13.3, "notes_on_the_results": {"doubts": ["By r²SCAN+rVV10 at 250 °C its H could return within a second, so its rate holds only if that H is carried off."]}}, "other_reactions": [{"equation": "Ru(tmm)(CO)₃ → Ru(tmm)(CO)₂* + CO*", "r²SCAN+rVV10": {"reaction_energy_eV": -3.2}, "notes_on_the_results": {"doubts": ["At 250 °C its product mostly falls back."]}}], "notes_on_the_results": {"doubts": ["The bound molecule has a bond far longer than in the gas (Ru–C, by 59%), so it's only loosely called whole. Its binding, and the barriers that count from it, are those of a molecule that has already opened or partly come apart."]}}, "SiO₂": {"cell": "1.45 nm², 101 atoms before the gas, 1×1 k-points and 540 eV", "whole_molecule": {"held_by": "1 hydrogen bond between its O and the face's H", "shortest_distances_Å": {"its O to the face's H": 2.04}, "bader_charge_of_the_bound_molecule_e": 0.04, "binding_energy_eV": {"r²SCAN+rVV10": -0.86, "rev-vdW-DF2": -0.73, "optB88-vdW": -1.06, "HSE06-D3(BJ)": -0.93, "ωB97M-V": -0.89, "spread": "0.33 eV (38%)"}, "vibrations": "calculated", "desorption": {"log10_prefactor_per_second_at_250_C": 17.6, "log10_rate_constant_per_second": {"r²SCAN+rVV10": [8.8, 10.5, 11.6], "rev-vdW-DF2": [10.3, 11.7, 12.7], "optB88-vdW": [6.3, 8.5, 9.9], "HSE06-D3(BJ)": [7.9, 9.8, 11.0], "ωB97M-V": [8.4, 10.2, 11.4], "spread": [4.0, 3.2, 2.8]}}}, "fastest_reaction_by_r²SCAN+rVV10_at_250_C": {"equation": "O–H* + Ru(tmm)(CO)₃ → O–Ru(CO)₃(tmm·H)*", "doubts": ["Some of these results are doubtful; see the notes after them."], "sort": "addition of the face's O–H to its tmm ligand and its Ru", "lengths_at_its_top_Å": {"O–H, parting": 1.51, "H–C, forming": 1.3, "Ru–O, forming": 3.41}, "bader_charge_of_the_gas's_atoms_at_its_end_e": 0.73, "reaction_energy_eV": {"r²SCAN+rVV10": -1.23, "rev-vdW-DF2": -1.05, "optB88-vdW": -1.39, "HSE06-D3(BJ)": -1.19, "ωB97M-V": -1.33, "spread": "0.34 eV (28%)"}, "vibrations": "calculated", "log10_prefactor_per_second_at_250_C": 12.0, "notes_on_the_results": {"doubts": ["By r²SCAN+rVV10 at 250 °C its product mostly falls back, so its rate rests on the assumed further step, and would be higher if that is quicker.", "Its reaction energy is that of a lower form of the product, to which no way was calculated."]}}, "other_reactions": [{"equation": "Ru(tmm)(CO)₃ → Ru(tmm)(CO)₂* + CO", "doubts": ["Some of these results are doubtful; see the notes after them."], "r²SCAN+rVV10": {"reaction_energy_with_the_by_product_in_the_gas_eV": 0.93}, "notes_on_the_results": {"doubts": ["Its saddle is very loose, or another motion's."]}}]}}, "inhibitor_on_the_clean_surfaces": {"Co(0001)": {"cell": "0.84 nm², 64 atoms before the gas, 3×3 k-points and 510 eV", "whole_molecule": {"held_by": "3 bonds between its C and the face's Co and 1 bond between its N and the face's Co", "shortest_distances_Å": {"its C to the face's Co": 2.02, "its N to the face's Co": 2.14}, "its_most_stretched_bond": "C–C, by 4%", "bader_charge_of_the_bound_molecule_e": -0.48, "binding_energy_eV": {"r²SCAN+rVV10": -2.09, "rev-vdW-DF2": -1.81, "optB88-vdW": -1.62, "spread": "0.47 eV (22%)"}, "vibrations": "calculated", "desorption": {"log10_prefactor_per_second_at_250_C": 18.7, "log10_rate_constant_per_second": {"r²SCAN+rVV10": [-6.0, -1.2, 2.0], "rev-vdW-DF2": [-2.6, 1.5, 4.3], "optB88-vdW": [-0.4, 3.3, 5.8], "spread": [5.6, 4.5, 3.8]}}}, "fastest_reaction_by_r²SCAN+rVV10_at_250_C": {"equation": "aniline → NHPh* + H*, by N–H scission", "doubts": ["Some of these results are doubtful; see the notes after them."], "sort": "scission of its N–H bond", "lengths_at_its_top_Å": {"N–H, parting": 1.51}, "bader_charge_of_the_gas's_atoms_at_its_end_e": -1.28, "reaction_energy_eV": {"r²SCAN+rVV10": -2.14, "rev-vdW-DF2": -1.84, "optB88-vdW": -1.65, "spread": "0.49 eV (23%)"}, "vibrations": "calculated", "log10_prefactor_per_second_at_250_C": 13.1, "notes_on_the_results": {"doubts": ["By r²SCAN+rVV10 at 250 °C its H could return within a second, so its rate holds only if that H is carried off.", "Its reaction energy is that of a lower form of the product, to which no way was calculated."]}}, "other_reactions": [{"equation": "aniline → C₆H₆N* + H*, by C–H scission", "r²SCAN+rVV10": {"reaction_energy_eV": -1.42}}]}, "SiO₂": {"cell": "1.45 nm², 101 atoms before the gas, 1×1 k-points and 540 eV", "whole_molecule": {"held_by": "1 hydrogen bond between its N and the face's H", "shortest_distances_Å": {"its N to the face's H": 1.73}, "bader_charge_of_the_bound_molecule_e": 0.11, "binding_energy_eV": {"r²SCAN+rVV10": -1.13, "rev-vdW-DF2": -1.03, "optB88-vdW": -1.3, "HSE06-D3(BJ)": -1.16, "ωB97M-V": -1.17, "spread": "0.27 eV (24%)"}, "vibrations": "calculated", "desorption": {"log10_prefactor_per_second_at_250_C": 17.4, "log10_rate_constant_per_second": {"r²SCAN+rVV10": [5.1, 7.5, 9.0], "rev-vdW-DF2": [6.3, 8.5, 9.9], "optB88-vdW": [3.1, 5.8, 7.7], "HSE06-D3(BJ)": [4.7, 7.2, 8.8], "ωB97M-V": [4.7, 7.1, 8.7], "spread": [3.2, 2.7, 2.2]}}}, "fastest_reaction_by_r²SCAN+rVV10_at_250_C": {"equation": "OH* + aniline → NHPh* + H₂O", "doubts": ["Some of these results are doubtful; see the notes after them."], "sort": "condensation of its N–H with the face's O–H group", "lengths_at_its_top_Å": {"N–H, parting": 1.34, "O–H, parting": 1.34, "Si–N, forming": 1.85, "H–O, forming": 1.18}, "desorption_barrier_of_the_by_product_eV": {"r²SCAN+rVV10": 0.5, "rev-vdW-DF2": 0.38, "optB88-vdW": 0.46, "HSE06-D3(BJ)": 0.39, "ωB97M-V": 0.47, "spread": "0.12 eV (24%)"}, "vibrations": "calculated", "log10_prefactor_per_second_at_250_C": 11.8, "notes_on_the_results": {"doubts": ["An approximate top stands in for its transition state, so its rate is rough.", "Its top is a saddle that a separate search of ours found, and wasn't converged again here."]}}, "other_reactions": [{"equation": "aniline → NHPh* + H*, by N–H scission, opening one of the face's Si–O bonds", "r²SCAN+rVV10": {"reaction_energy_eV": -0.46}, "notes_on_the_results": {"doubts": ["At 250 °C its product mostly falls back."]}}]}}, "inhibitor_layers": {"Co(0001)": {"form": "a layer of C₆H₆N from aniline, held by N–Co and C–Co bonds (aniline → C₆H₆N* + ½ H₂)", "molecules_in_the_cell": 3, "molecules_per_nm2": 2.0, "height_Å": 2.6, "bonds_to_the_face": {"N–Co": {"for_each_molecule": 2.0, "mean_Å": 2.08}, "C–Co": {"for_each_molecule": 5.0, "mean_Å": 2.14}}, "share_of_the_face_hidden_from_above": 0.78, "widest_opening_from_above_Å": 2.1, "widest_opening_with_one_missing_Å": 7.0, "energy_of_adding_the_first_eV": {"r²SCAN+rVV10": -1.77, "rev-vdW-DF2": -1.46, "optB88-vdW": -1.27, "spread": "0.50 eV (28%)"}, "loss_by_H₂": {"equation": "C₆H₆N* + H₂ → aniline + H*", "doubts": ["Some of these results are doubtful; see the notes after them."], "reaction_energy_with_the_by_product_in_the_gas_eV": {"r²SCAN+rVV10": 0.44, "rev-vdW-DF2": 0.56, "optB88-vdW": 0.47, "spread": "0.12 eV (27%)"}, "vibrations": "calculated", "log10_rate_per_molecule_per_second": {"r²SCAN+rVV10": [-1.0, -0.2, 0.4], "rev-vdW-DF2": [-0.8, 0.0, 0.6], "optB88-vdW": [-1.4, -0.5, 0.2], "spread": [0.6, 0.5, 0.4]}, "notes_on_the_results": {"doubts": ["This is of H₂'s binding. No bound state of the whole molecule was found.", "The layer is crowded, in that its weakest molecule gains 0.4 eV less than a lone one in r²SCAN+rVV10. Any one molecule's loss can relieve that, so a fast loss may only thin the layer."]}}}, "SiO₂": {"form": "a layer of C₆H₆N from aniline, held by N–Si bonds, in place of some of the face's OH (aniline + OH* → C₆H₆N* + H₂O)", "molecules_in_the_cell": 5, "molecules_per_nm2": 3.4, "height_Å": 3.9, "bonds_to_the_face": {"N–Si": {"mean_Å": 1.7}}, "hydrogen_bonds": {"the face's O–H to its N": {"for_each_molecule": 0.2, "mean_Å": 1.78}, "its N–H to the face's O": {"for_each_molecule": 0.2, "mean_Å": 2.17}}, "share_of_the_face_hidden_from_above": 0.81, "widest_opening_from_above_Å": 3.2, "widest_opening_with_one_missing_Å": 4.3, "energy_of_adding_the_first_eV": {"r²SCAN+rVV10": 0.11, "rev-vdW-DF2": 0.12, "optB88-vdW": -0.07, "HSE06-D3(BJ)": -0.05, "ωB97M-V": 0.0, "spread": "0.19 eV (173%)"}, "notes_on_the_results": {"doubts": ["By r²SCAN+rVV10 this form wouldn't be taken up in 100 s at 100 Pa and then stay for a second, between 100 and 300 °C, so the layer may not form.", "At 200 °C, with the inhibitor at 100 Pa and what it gives off at 0.1 Pa, this layer's free energy is about 0.4 eV a cell above that of a layer of 1 molecule, by r²SCAN+rVV10 and a lone molecule's thermal terms. So it would fill only with more of the inhibitor, or less of that gas."]}}}, "precursor_on_a_full_layer": {"Co(0001)": {"cell": "1.47 nm², with 151 atoms in the slab and its layer, 2×2 k-points and a cutoff of 540 eV", "doubts": ["Some of these results are doubtful; see the notes after them."], "not_searched": ["No attack on the inhibitor was searched, since none of the usual sorts suits it and this precursor."], "whole_molecule": {"held_by": "no bond or hydrogen bond, going by distances", "shortest_distances_Å": {"its H to an inhibitor's H": 2.06}, "height_of_its_Ru_above_the_undisturbed_layer's_highest_heavy_atom_Å": 3.4, "bader_charge_of_the_bound_molecule_e": -0.03, "binding_energy_eV": {"r²SCAN+rVV10": -0.68, "rev-vdW-DF2": -0.38, "optB88-vdW": -0.53, "spread": "0.30 eV (44%)"}, "vibrations": "estimated", "desorption": {"log10_prefactor_per_second_at_250_C": 17.6, "log10_rate_constant_per_second": {"r²SCAN+rVV10": [10.7, 12.1, 12.9], "rev-vdW-DF2": ["at once", "at once", "at once"], "optB88-vdW": [12.5, "at once", "at once"]}}}, "notes_on_the_results": {"doubts": ["The whole precursor also has a lower state between the inhibitors. In r²SCAN+rVV10 it lies at -1.59 eV from the gas, and a held structure on that way in at +0.01. The rates don't wait in it, and so may be too high where it's cool.", "The search moved inhibitors by up to 1.9 Å across the face, and the energies include that. No barrier to those moves was calculated, so the layer may block more than this shows."]}}, "SiO₂": "It wasn't calculated, since this layer isn't shown to stay at any of these temperatures, by any of the methods."}, "precursor_on_a_layer_with_one_molecule_missing": {"Co(0001)": {"cell": "1.47 nm², with 138 atoms in the slab and its layer, 2×2 k-points and a cutoff of 540 eV", "not_searched": ["No attack on the inhibitor was searched, since none of the usual sorts suits it and this precursor."], "whole_molecule": {"held_by": "bonding of its C to the face's Co", "shortest_distances_Å": {"its C to the face's Co": 2.15}, "height_of_its_Ru_above_the_undisturbed_layer's_highest_heavy_atom_Å": 1.9, "bader_charge_of_the_bound_molecule_e": -1.01, "binding_energy_eV": {"r²SCAN+rVV10": -0.57, "rev-vdW-DF2": -0.56, "optB88-vdW": -0.54, "spread": "0.03 eV (5%)"}, "vibrations": "estimated", "desorption": {"log10_prefactor_per_second_at_250_C": 17.7, "log10_rate_constant_per_second": {"r²SCAN+rVV10": [11.2, 12.4, "at once"], "rev-vdW-DF2": [11.2, 12.5, "at once"], "optB88-vdW": [11.5, 12.7, "at once"], "spread": [0.3, 0.3, null]}}}}, "SiO₂": "It wasn't calculated, since this layer isn't shown to stay at any of these temperatures, by any of the methods."}, "comparison": {"about": "These are calculated steps on ideal slabs, and no forecast of whether or where a film grows, even where the methods agree. A rule that we built on such steps called 22 of 50 published cases of selective deposition rightly (44%), where always saying “no selectivity” gets 25. What follows comes from the same states as the rates above. The precursor's uptake is how often an empty site gains it for at least a second. Where the bound molecule stays that long, every collision is assumed to count, less any that a calculated saddle before that state turns back. Otherwise it's the collisions times the chance of its likeliest reaction that leaves its central atom there. It has a range where a product can fall back or carry that atom off, or where the whole molecule, if it ignored its neighbours, would fill most sites but leaves within a second, as the further step that uses that state up takes a second or no time. Where r²SCAN+rVV10 has a by-product leave within that second, its calculated exit is the further step, and gives no range. By our own criterion the inhibitor stays where a lone molecule takes the layer's form within 100 s at 100 Pa, and then can't return to the gas within a second. A form that loses an H to a metal, or an acidic one to a bare metallic nitride's N or a metal's adsorbed O (whose hop to the metal is assumed), stays instead unless it's over 0.2 eV uphill in free energy, with that H adsorbed or gone as H₂ at 0.1 Pa, and always where we lack the H's energy. The layer is then taken to be complete, unless heat removes one of its molecules, or takes one over the top of a scission on a metal (other than a β hydrogen's), within a second, which may only thin it, and the precursor then has no rate. Nor has it where a form that wouldn't last crosses such a top, or loses one of two fragments other than H, sooner than it returns to the gas. Otherwise, where no form stays the surface is taken to be clean, though a few molecules may still break there, and where only another form does, whose layer wasn't calculated, the precursor has no rate. A layer is full by our own cut-off on what a further molecule gains, and a missing molecule's site is as it was before the inhibitor came. Further bonds, cross-links and reactions of a molecule's leftover ligands are left out, and only a few sorts of loss were searched. A form that has given off a by-product is assumed not to return, though on a hydroxylated oxide it might, by taking a neighbouring OH's proton.", "the_inhibitor's_fate": {"Co(0001)": {"note": "These leave out its decomposition, which has no calculated rate.", "r²SCAN+rVV10": ["stays unless it decomposes", "stays unless it decomposes", "stays unless it decomposes"], "rev-vdW-DF2": ["stays unless it decomposes", "stays unless it decomposes", "stays unless it decomposes"], "optB88-vdW": ["stays unless it decomposes", "stays unless it decomposes", "stays unless it decomposes"]}, "SiO₂": {"r²SCAN+rVV10": ["reacts too slowly to stay", "reacts too slowly to stay", "reacts too slowly to stay"], "rev-vdW-DF2": ["reacts too slowly to stay", "reacts too slowly to stay", "reacts too slowly to stay"], "optB88-vdW": ["reacts too slowly to stay", "reacts too slowly to stay", "reacts too slowly to stay"], "HSE06-D3(BJ)": ["reacts too slowly to stay", "reacts too slowly to stay", "reacts too slowly to stay"], "ωB97M-V": ["reacts too slowly to stay", "reacts too slowly to stay", "reacts too slowly to stay"]}}, "log10_of_the_precursor's_uptake_on_Co(0001)_over_that_on_SiO₂": {"without the inhibitor": {"r²SCAN+rVV10": [7.6, 8.0, "7.0 to 9.6"], "rev-vdW-DF2": [8.5, "7.9 to 9.6", "7.5 to 11.0"], "optB88-vdW": [4.5, "4.7 to 6.4", "4.8 to 8.3"], "spread": [4.0, 3.3, 2.7]}}, "at_250_C": {"the inhibitor": "By r²SCAN+rVV10, on Co(0001) the inhibitor stays unless it decomposes, and on SiO₂ it reacts too slowly to stay. On Co(0001) H₂ removes a better-held molecule of the layer in about 10^0 s (C₆H₆N* + H₂ → aniline + H*, +0.4 eV), which may only thin it, as it's crowded. What that leaves can differ from the calculated gap. On Co(0001) no rate is given for the layer's loss by heat. On SiO₂ the inhibitor would react in about 10^4.9 s, so a longer dose or a slightly lower barrier would leave some of it. On SiO₂ the inhibitor's own barrier is rough, as its top is no saddle.", "without the inhibitor": "By r²SCAN+rVV10, on Co(0001) the precursor binds by 3.0 eV and stays, and is assumed to be taken up at every collision, which is an upper limit, as any barrier on its way in is left out. On Co(0001) its bound state already has a bond far longer than in the gas, and so is partly reacted. On SiO₂ the precursor is taken up by reacting (O–H* + Ru(tmm)(CO)₃ → O–Ru(CO)₃(tmm·H)*), at about 10^-4 s⁻¹. Its calculated uptake is at least tenfold faster on Co(0001) by all 3 methods."}}, "run_times": {"about": "Measured hours of all the calculations that this pair draws on, most of which other records share. A card is a GPU.", "programs": ["dft", "dft", "PET-MAD-S 1.6.0", "PET-OMat-S 1.0.0", "simple-dftd3 1.7"], "r²SCAN+rVV10": {"core_hours": 2445.08}, "rev-vdW-DF2": {"core_hours": 142.62}, "optB88-vdW": {"core_hours": 132.86}, "HSE06-D3(BJ)": {"core_hours": 3.92, "card_hours": 0.13}, "ωB97M-V": {"core_hours": 11.46, "card_hours": 0.27}, "searches, and other runs": {"core_hours": 514.02, "card_hours": 0.24}}}